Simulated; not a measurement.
{"formula": "LiInRh4O8", "space_group": "F-43m", "property": "Pockels effect", "method": {"name": "r²SCAN perturbation theory for χ⁽²⁾, the Raman tensors, the Born charges and the vibrations at Γ, in a clamped cell at 0 K and at low optical frequency", "program": "The DFT code, with our own scripts for combining those by Veithen, Gonze and Ghosez's formula", "known_error": "In our tests on three crystals whose gaps in r²SCAN are under 1.5 eV, CdSe's r was 0.9 times the measured one, GaAs's 1.4 times, and CuCl's had the wrong sign."}, "notes": ["r is in Voigt's notation, with x, y and z along a, b and c. Symmetry gives the entries that aren't listed, and all change sign in the inverted crystal.", "Each largest value is over all polarisations of the light and directions of the field. The field's sense, which isn't given, is the one that makes r positive, and its parts' signs follow that.", "A field E changes the refractive index n by −n³rE/2.", "A direction in square brackets is a lattice vector's.", "The remaining notes are on the crystal's structure and ground state.", "The gap of an oxide of Zn, Cd, In or tetravalent Sn in r²SCAN is often half the real one."], "structure": {"cell": {"a": 8.648}, "sites": [["Li", "4a", 0, 0, 0], ["In", "4c", 0.25, 0.25, 0.25], ["Rh", "16e", 0.6272, 0.6272, 0.6272], ["O", "16e", 0.3885, 0.3885, 0.3885], ["O", "16e", 0.8615, 0.8615, 0.8615]], "relaxed_in": "r²SCAN", "starting_structure": "a calculated one from the Materials Cloud three-dimensional crystals database, as copied in the data set Massive Atomic Diversity"}, "values": {"largest_r_pm_per_V": 1.69, "largest_n3r_pm_per_V": 33.1, "largest_n3r_over_the_permittivity_along_the_field_pm_per_V": 3.03, "of_the_largest_r": {"light_polarised": "along [111]", "field": "along [111]", "electrons_part_pm_per_V": 1.49, "ions_part_pm_per_V": 0.2, "clamped_permittivity_along_the_field": 10.9, "vibrations_that_give_most": [{"frequency_cm-1": 156, "part_pm_per_V": 0.19, "kinetic_energy": "73% on In and 19% on Rh"}, {"frequency_cm-1": 329, "part_pm_per_V": -0.15, "kinetic_energy": "82% on Li and 15% on Rh"}, {"frequency_cm-1": 510, "part_pm_per_V": 0.13, "kinetic_energy": "84% on O and 16% on Rh"}]}, "r_pm_per_V": {"r41": -1.47}, "electrons_parts_pm_per_V": {"r41": -1.29}, "ions_parts_pm_per_V": {"r41": -0.18}, "refractive_index": 2.694}, "ground_state": {"method": "r²SCAN", "program": "dft", "energy_above_hull_meV_per_atom": 5, "magnetic_order": "none"}, "notes_on_the_results": {"notes": ["The electrons' response keeps r²SCAN's own gap, which is about 0.9 eV on its k-mesh, though a mesh can miss the band edges. The cell is clamped, as above its acoustic resonances, so the part that a piezoelectric strain adds is left out.", "The product n³r is largest for about the same light and field as r.", "The ratio of n³r to the clamped permittivity along the field is largest for about the same light and field as r."]}, "run_times": {"this_property": ["r²SCAN DFPT Raman tensors and χ⁽²⁾ with their ground state (14 atoms, 4×4×4 k-mesh, 6×6×6 k-mesh for the density and further k-points of its own for the field's response): 1.7 min on 16 vCPUs (AMD EPYC).", "r²SCAN DFPT Γ-point phonons, permittivity and Born charges with their ground state (14 atoms, 5×5×5 k-mesh, further k-points of its own for the field's response): 45 s on 16 vCPUs (AMD EPYC).", "Together these used 40 vCPU-minutes."]}}